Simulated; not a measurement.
{"film": "amorphous In–Ga–Zn oxide (In:Ga:Zn = 3:1:1)", "defect": "one added H", "method": "Plane-wave PAW DFT in VASP 6.6.1, with the potentials In_d, Ga_d_GW, Zn, O and H, at 450 eV, in a periodic amorphous cell of about 72 metal atoms, made self-consistent at the one k-point (¼, ¼, ¼). Each run begins with a rough one in PBEsol, which in a charged cell gives a BRMIX warning, as it starts from neutral atoms. Every run is a single point at a structure that r²SCAN relaxed in our DFT code, in a cell that a learned potential had quenched. A defect's structure is a minimum from a search about one site. It needn't be the lowest there, nor its charge the stable one. The cell has one defect for about 100 O, and a uniform background cancels any charge. Its O are matched to the perfect film's by the least movement, which also names any vacant site, and a distance from the defect is from the nearest of that site and its H. The O K edge is the absorption of X-rays by one O's 1s electron, in the dipole approximation, as the mean of three polarisations. The cell is made self-consistent, without spin, with a whole 1s electron or half of one taken from that O and from the cell, in the meta-GGA r²SCAN or LAK. With that density held, the empty levels are found at four special k-points. A line's energy is its level, plus the cost in total energy of the whole hole in the same functional, plus one constant for each method, which puts crystalline ZnO's highest peak at 537.6 eV, the median of seven published spectra, which span 1.1 eV. Lines are Gaussians, 1 eV wide at half height, and there are no vibrations or excitations of a second electron. Everything is for 528 to 548 eV. The edge is where the cross-section first reaches 0.25 Mb, the mean energy is weighted by it, and a peak is a maximum that stands out by 3% of the highest. An initial-state shift is the depth of r²SCAN's 1s level with no hole, less the mean in the perfect cell. For that, the levels of the half of the atoms that lie furthest from the defect are aligned with the perfect cell's. The O is the hydroxyl's, or at a vacancy the one within 4 Å whose level the vacancy changes most, up or down. It's compared with the O at the same site of the perfect film. A film's spectrum would be the mean over all its O. The initial-state shifts aren't corrected for the charged defect's periodic images or background. In, Ga and Zn count as bonded to O within 2.65, 2.35 and 2.5 Å, and to H within 2.45, 2.2 and 2.25, and H to O within 1.3.", "film's_making": "The film is modelled by 8 cubic, periodic and stoichiometric cells of 168 atoms, with no surface and no hydrogen of their own. A learned potential cooled each from a melt, at 10 K/ps from 1,900 to 700 K, at no pressure. r²SCAN relaxed the cells to zero pressure, though a cube keeps a shear stress of about 1 GPa, and aged them: it put a vacancy (neutral, and +2) or a proton at each O, or a hydride beside each metal atom, relaxed, undid that and relaxed again, and kept any form that was over 0.04 eV lower with no O–O or metal–metal bond. A wider search can still find lower ones. A sputtered or ALD film isn't made so, and its structure may differ.", "known_errors": "At three sites in r²SCAN with a whole hole, a 3×3×3 mesh in place of the four k-points changed the cross-section by 1% on average, and moved the edge and peaks by at most 0.1 eV, though a faint peak can come or go. No larger cell was tried, and no second code has repeated a spectrum.", "lab_check": "Six measured peaks of crystalline β-Ga₂O₃, In₂O₃ and Mg(OH)₂ were compared with our nearest ones. On the scale that we had fixed beforehand, from the highest peaks of ZnO and MgO, r²SCAN's with a whole hole were 1.0 eV off on average, or 30% of the peaks' spacing, which misses our bar of 15%. That matched different peaks of MgO, so after seeing the spectra we set the scale here on ZnO alone. On it the miss is 0.5 eV (15%) with a whole hole in either functional, which is no fresh test. Half a hole does as well on the oxides, but gives no separate first peak in the hydroxide. The heights weren't checked, and we found no measured spectrum of a film like these or of a defect.", "series": "O K edges: added H atoms in amorphous In–Ga–Zn oxide (In:Ga:Zn = 3:1:1)", "cell": {"name": "cell 7, site 113", "atoms_with_no_defect": "In42 Ga14 Zn14 O98", "side_Å": 12.91, "film's_density_g/cm³": 6.27}, "charge": "+1", "hydrogen_is": "a hydroxyl", "atoms_within_4_Å_of_the_defect_or_described_below,_by_their_numbers_in_this_cell,_xyz_in_Å": "H 168: 0.00 0.00 0.00; O 87: 0.74 -0.23 0.61; O 109: -1.39 0.13 -1.39; Ga 49: -0.13 -0.82 2.30; O 79: -1.47 -1.87 0.89; In 36: 0.29 0.05 -2.63; In 6: 2.62 0.72 -0.03; O 156: 1.48 1.61 -1.64; O 113: 1.27 -1.64 -1.81; Zn 62: -2.72 -0.69 -0.18; In 2: 1.72 -2.50 0.17; O 134: -1.39 0.42 2.83; O 90: -0.32 3.33 0.80; O 167: 1.35 -2.22 2.31; O 125: 1.22 0.09 3.47; Zn 61: -1.34 -3.42 -0.28; O 100: 3.51 -1.20 0.11; In 4: 0.69 3.58 -1.01; In 1: -2.43 1.56 -2.55", "O": "atom 87", "is": "a hydroxyl's O", "neighbours_(and_how_many_O_each_metal_has)": "Ga at 1.99 Å (6 O), In at 2.21 Å (5 O), In at 2.51 Å (6 O); H at 0.982 Å", "from_the_defect_Å": 0.98, "in_the_perfect_film": "Ga at 1.85 Å (5 O), In at 2.09 Å (5 O), In at 2.21 Å (6 O)", "moved_from_there_Å": 0.31, "initial-state_shift_in_r²SCAN_eV": 1.01, "of_which_the_change_from_the_perfect_film_eV": 1.16, "absorption_in_the_perfect_film": {"cross-section_in_Mb_at_every_0.5_eV_from_528_eV": {"r²SCAN, whole hole": "0.00 0.00 0.00 0.00 0.01 0.05 0.14 0.30 0.52 0.71 0.76 0.76 0.69 0.62 0.59 0.60 0.64 0.65 0.64 0.71 0.84 0.86 0.77 0.66 0.61 0.58 0.54 0.49 0.45 0.42 0.39 0.36 0.31 0.33 0.35 0.38 0.43 0.42 0.40 0.38 0.36", "r²SCAN, half a hole": "0.00 0.00 0.00 0.01 0.04 0.09 0.19 0.34 0.55 0.73 0.81 0.75 0.66 0.63 0.64 0.69 0.72 0.70 0.72 0.83 0.96 0.99 0.91 0.82 0.78 0.74 0.67 0.61 0.58 0.56 0.51 0.42 0.39 0.40 0.43 0.48 0.49 0.47 0.44 0.41 0.41", "LAK, whole hole": "0.00 0.00 0.00 0.00 0.02 0.07 0.16 0.32 0.52 0.68 0.73 0.75 0.69 0.62 0.59 0.59 0.61 0.62 0.61 0.69 0.82 0.82 0.71 0.60 0.55 0.55 0.52 0.48 0.44 0.42 0.39 0.36 0.32 0.33 0.36 0.39 0.43 0.40 0.38 0.37 0.35"}, "peaks_in_eV_(and_Mb)": {"r²SCAN, whole hole": "533.3 (0.76), 538.3 (0.87), 546.2 (0.43)", "r²SCAN, half a hole": "533.0 (0.81), 538.4 (1.00), 545.9 (0.49)", "LAK, whole hole": "533.4 (0.75), 538.2 (0.84), 546.0 (0.43)"}, "edge_eV": {"r²SCAN, whole hole": 531.37, "r²SCAN, half a hole": 531.24, "LAK, whole hole": 531.3}, "mean_energy_eV": {"r²SCAN, whole hole": 538.67, "r²SCAN, half a hole": 538.84, "LAK, whole hole": 538.64}}, "absorption_with_the_defect": {"cross-section_in_Mb_at_every_0.5_eV_from_528_eV": {"r²SCAN, whole hole": "0.00 0.00 0.00 0.00 0.00 0.00 0.00 0.00 0.02 0.07 0.17 0.31 0.45 0.52 0.62 0.80 1.05 1.27 1.23 0.99 0.84 0.84 0.91 0.97 0.97 0.92 0.80 0.67 0.57 0.47 0.44 0.42 0.39 0.38 0.36 0.35 0.35 0.33 0.33 0.34 0.34", "r²SCAN, half a hole": "0.00 0.00 0.00 0.00 0.00 0.00 0.00 0.01 0.05 0.11 0.22 0.36 0.46 0.49 0.50 0.52 0.62 0.80 0.91 0.88 0.84 0.88 1.04 1.19 1.28 1.29 1.20 1.04 0.85 0.73 0.65 0.57 0.54 0.49 0.46 0.45 0.43 0.42 0.41 0.40 0.39", "LAK, whole hole": "0.00 0.00 0.00 0.00 0.00 0.00 0.00 0.00 0.02 0.07 0.16 0.29 0.42 0.51 0.63 0.85 1.12 1.31 1.22 0.97 0.79 0.80 0.87 0.93 0.93 0.87 0.77 0.65 0.56 0.47 0.42 0.41 0.39 0.37 0.37 0.36 0.37 0.34 0.33 0.34 0.34"}, "peaks_in_eV_(and_Mb)": {"r²SCAN, whole hole": "536.6 (1.29), 539.7 (0.98)", "r²SCAN, half a hole": "537.1 (0.91), 540.3 (1.30)", "LAK, whole hole": "536.6 (1.32), 539.7 (0.94)"}, "edge_eV": {"r²SCAN, whole hole": 533.3, "r²SCAN, half a hole": 533.12, "LAK, whole hole": 533.36}, "mean_energy_eV": {"r²SCAN, whole hole": 539.46, "r²SCAN, half a hole": 540.12, "LAK, whole hole": 539.46}}, "change_from_the_perfect_film_eV": {"edge": {"r²SCAN, whole hole": 1.93, "r²SCAN, half a hole": 1.89, "LAK, whole hole": 2.06}, "mean energy": {"r²SCAN, whole hole": 0.79, "r²SCAN, half a hole": 1.28, "LAK, whole hole": 0.82}}, "run_times": ["r²SCAN ground state, with core levels and field gradients, in VASP, 2 runs (168 to 169 atoms): 542 to 625 s each on 16 vCPUs (AMD EPYC, Intel Xeon).", "r²SCAN single point with a core hole, and its absorption at that density, in VASP, 2 runs (168 to 169 atoms): 2,252 to 2,656 s each on 16 vCPUs (AMD EPYC, Intel Xeon).", "r²SCAN single point with half a core hole, and its absorption at that density, in VASP, 2 runs (168 to 169 atoms): 2,583 to 3,016 s each on 16 vCPUs (AMD EPYC).", "LAK single point with a core hole, and its absorption at that density, in VASP, 2 runs (168 to 169 atoms): 2,304 to 3,239 s each on 16 vCPUs (AMD EPYC).", "LAK ground state, with core levels and field gradients, in VASP, 2 runs (168 to 169 atoms): 808 to 919 s each on 16 vCPUs (AMD EPYC)."]}